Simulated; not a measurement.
{"formula": "Mn2IBr3", "space_group": "P-3m1", "property": "altermagnetism and spin splitting", "method": {"name": "r²SCAN+U+rVV10 (U = 1.7 eV on Mn)", "program": "dft", "known_error": "Its classing of a given order agreed with a second analysis for all 137 antiferromagnets in our tests, so it is as sure as the calculated order and structure."}, "notes": ["These values belong to the calculated collinear order, which may well not be the real one, and another order would have others.", "The values leave out spin–orbit coupling.", "The remaining notes are on the crystal's structure and ground state.", "In our tests on five chlorides and bromides, the gap in r²SCAN with a U was up to 1.5 eV too narrow.", "With spin–orbit coupling a gap in r²SCAN+U+rVV10 is usually too narrow, so it needn't be nearer the real one than the gap without.", "r²SCAN+U+rVV10 can choose the wrong magnetic order, or give one to a crystal that really has none."], "caution": "The crystal's structure or ground state is in some doubt; see the notes after the results.", "values": {"is_altermagnet": false, "largest_spin_moment_within_a_sphere_μB": 4.58}, "structure": {"cell": {"a": 7.861, "c": 6.486}, "sites": [["Mn", "1a", 0, 0, 0], ["Mn", "3e", 0.5, 0, 0], ["I", "2d", "1/3", "2/3", 0.2717], ["Br", "6i", 0.1665, 0.8335, 0.7709]], "relaxed_in": "r²SCAN+U+rVV10 (U = 1.7 eV on Mn)", "starting_structure": "a calculated one from the Alexandria database"}, "ground_state": {"method": "r²SCAN+U+rVV10", "program": "dft", "energy_above_hull_meV_per_atom": 7, "magnetic_order": "antiferromagnetic"}, "notes_on_the_results": {"notes": ["In the calculated order, spins are parallel out to 3.93 Å, and opposed in all of the Mn1–Mn1 pairs at 6.49 Å and in all of the Mn2–Mn2 pairs at 6.49 Å. An element's sites are numbered as they come in the structure. The real crystal's pattern can be another.", "It isn't an altermagnet, since a translation takes one spin's atoms to the other's, which makes the two spins' bands the same at every k-point. None of the orders that were searched is one.", "The remaining notes are on the crystal's structure and ground state.", "The ground state's band edges weren't searched for again with spin–orbit coupling, so its gap with that may be too wide."]}}